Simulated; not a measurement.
{"formula": "V3Fe5B2", "space_group": "P4/mbm", "property": "relaxed structure and formation energy", "method": {"name": "r²SCAN", "program": "dft", "known_error": "On magnetic metals in our tests, it missed measured formation enthalpies by 0.08 eV per atom and volumes by 2% on average. Its competing phases and elements may have used any of our builds. Put on one zero, their energies agreed within 0.13 meV per atom in nine of ten, but about one magnetic run in fifty ended in another state."}, "notes": ["A learned potential took the relaxation's first steps, and DFT finished it. No distortion of lower symmetry was looked for, except any that an order of spins or orbitals brings, so the crystal may be unstable against one.", "The hull is built from a list of measured and predicted phases of these elements, in the same method. Most of those were relaxed by a learned potential and then loosely by DFT, which in a few left the potential's cell as it was.", "In our tests the cohesive energies of 22 transition metals missed by 0.4 eV per atom on average, and a compound carries its elements' errors in proportion.", "The states at the Fermi level are averaged over about 0.1 eV.", "A label such as V1 counts that element's sites, in the structure's order.", "The formation energy is relative to bcc V, ferromagnetic bcc Fe and α-rhombohedral B.", "Our list of phases has no other structure of this formula, so none was compared.", "r²SCAN puts the magnetic metals Cr, Fe and Co too low in energy beside many of their compounds, so one that has been made can seem unstable, most of all where that element is among its competing phases. In our tests, the formation energies of CoSb, Co₂P, Zr₂Co, HfCo₂, FeGe, FeSi and Cr₃Si lay about 0.1 to 0.2 eV per atom above measured ones, but those of Pt's alloys with Cr or Fe (CrPt₃, FePt, FePt₃ and Fe₃Pt) lay about as far below.", "r²SCAN can give a metal moments that are too large, or that the real one lacks, and can choose the wrong order."], "caution": "Some of these results are doubtful; see the notes after them.", "structure": {"cell": {"a": 8.363, "c": 2.895}, "sites": [["V", "2a", 0, 0, 0], ["V", "4g", 0.1742, 0.6742, 0], ["Fe", "2c", 0, 0.5, 0.5], ["Fe", "8j", 0.0721, 0.2136, 0.5], ["B", "4g", 0.3778, 0.8778, 0]], "relaxed_in": "r²SCAN", "before_relaxation": {"source": "a guess, made by putting other elements into a known structure and scaling its cell", "space_group": "P4/mbm", "cell": {"a": 8.687, "c": 2.768}, "sites": [["V", "2a", 0, 0, 0], ["V", "4g", 0.1762, 0.6762, 0], ["Fe", "2c", 0, 0.5, 0.5], ["Fe", "8j", 0.0713, 0.2183, 0.5], ["B", "4g", 0.3786, 0.8786, 0]]}}, "values": {"formation_energy_eV_per_atom": -0.172, "energy_above_hull_meV_per_atom": 249, "cohesive_energy_eV_per_atom": 5.14, "band_gap_eV": 0.0, "states_at_fermi_level_per_eV_per_atom": 0.38, "unenhanced_sommerfeld_coefficient_mJ_per_K2_per_mol_of_atoms": 0.88, "density_g_per_cm3": 7.44, "volume_Å3_per_atom": 10.12, "magnetic_order": "ferrimagnetic", "kind_of_order_is_decided_in_this_method": false, "net_moment_μB_per_formula_unit": 1.12, "dimensions_of_bonding": 3, "is_polar": false, "nearest_neighbours_Å": {"Fe–B": 2.04, "V–Fe": 2.38, "V–B": 2.41}, "neighbours": {"V1": "8 Fe at 2.38 Å and 6 V (2 at 2.90 and 4 at 3.09 Å)", "V2": "3 B (1 at 2.41 and 2 at 2.52 Å), 10 Fe (2 at 2.52, 4 at 2.59 and 4 at 2.69 Å) and 4 V (2 at 2.90 and 2 at 3.09 Å)", "Fe1": "4 B at 2.05 Å, 6 Fe (4 at 2.47 and 2 at 2.90 Å) and 4 V at 2.52 Å", "Fe2": "2 B at 2.04 Å (90° apart), 6 V (2 at 2.38, 2 at 2.59 and 2 at 2.69 Å) and 6 Fe at 2.47 to 2.90 Å", "B": "6 Fe (4 at 2.04 and 2 at 2.05 Å) and 3 V (1 at 2.41 and 2 at 2.52 Å)"}, "lowest_mixture_of_other_formulas": [{"formula": "VB", "space_group": "Cmcm", "share_of_atoms": 0.4, "formation_energy_eV_per_atom": -0.917, "structure_is_from": "the Materials Project"}, {"formula": "VFe7", "space_group": "I4/mmm", "share_of_atoms": 0.4, "formation_energy_eV_per_atom": -0.08, "structure_is_from": "our own calculations"}, {"formula": "VFe3", "space_group": "Immm", "share_of_atoms": 0.2, "formation_energy_eV_per_atom": -0.115, "structure_is_from": "our own calculations"}], "energy_above_that_mixture_meV_per_atom": 249}, "notes_on_the_results": {"notes": ["The magnetic order is undecided, since the lowest states are too close to rank with confidence."]}, "run_times": {"relaxation_and_ground_state": ["The learned potential PET-OMat, first guess at the structure, which DFT may not use (20 atoms): 12 s on 4 vCPUs (AMD EPYC).", "r²SCAN single point, 2 runs (20 atoms): 30 s (224 k-points, light settings) and 62 s (72 k-points, spin-polarised) on 4 vCPUs (Intel Xeon).", "r²SCAN single point, 37 runs: from 9 s (20 atoms, 224 k-points, spin-polarised, light settings) to 3.5 min (20 atoms, 450 k-points, spin-polarised) on 16 vCPUs, summing to 22 min.", "r²SCAN relaxation, 11 runs: from 10 s (20 atoms, 224 k-points, 4 steps) to 4.0 min (40 atoms, 175 k-points, spin-polarised, 8 steps) on 16 vCPUs, summing to 12 min.", "r²SCAN single point, 5 runs (spin-polarised, light settings): from 38 s to 5.0 min (both of those: 20 atoms, 224 k-points) on 16 vCPUs, summing to 12 min.", "r²SCAN single point (20 atoms, 40 k-points, spin-polarised): 83 s on 4 vCPUs (Intel Xeon).", "r²SCAN relaxation (40 atoms, 175 k-points, spin-polarised, 9 steps): 37 min on 16 vCPUs (Intel Xeon).", "r²SCAN relaxation (40 atoms, 175 k-points, spin-polarised, 4 steps): 34 min on 32 vCPUs (Intel Xeon).", "r²SCAN relaxation, with its SCF unconverged (40 atoms, 175 k-points, spin-polarised, 3 steps): 25 min on 16 vCPUs (Intel Xeon).", "r²SCAN single point with band energies (20 atoms, 450 k-points, bands at 133 k-points, spin-polarised): 68 s on 16 vCPUs (Intel Xeon).", "Together these used 47 vCPU-hours."]}}